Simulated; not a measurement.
{"formula": "MnTi2GeO6", "space_group": "R3", "property": "orbital make-up of the electronic states", "method": {"name": "r²SCAN+U (U = 1.7 eV on Mn and 1.4 eV on Ti), with Löwdin's projections of the states", "program": "our DFT code", "known_error": "In our tests on eleven compounds of Cr to Ni, VASP's U, which acts on other orbitals than our DFT code's, gave the d states 1 to 9 points more of the valence edge, in one made the lowest empty state another band's, and moved the d states' centre up by up to 0.4 eV and the anion's p down by up to 0.6 in the five where those were compared, while another choice of orbitals often changes a share by 10 to 60% of itself."}, "notes": ["Our DFT code projects the states on free atoms' orbitals, made orthogonal by Löwdin's method, and our own script averages over energy, so counts and shares are approximate.", "A shell's centre is the mean energy of the middle 80% of its filled states, over all its element's atoms, and its marks are the means around their 10% and 90% points. Its count includes its share of the bonds, so a formally empty shell has one too.", "What a shell has below the lowest energy that is counted, as in the 2s bands of N, O and F, is left out, so its count can be short.", "Energies are from the valence-band top, and states are counted down to −12 eV, or −17 for Ge 4s. A shell may have gaps between its marks, so its centre is a mean and needn't be a level. Weight in a distant band can pull a mark far out, and the centre too.", "The U lowers the filled states of the shell that it acts on and raises the empty ones, so these figures depend on its size.", "The shares of the highest filled and the lowest empty state are means over any states that are degenerate with them. Those within 0.3 eV can differ, since a flatter band nearby can outweigh that state.", "The rest of the states lies in shells that aren't named, such as most elements' outer s, or in no orbital, as between the atoms. Most metals' empty p shells aren't projected on, so their neighbours' counts and shares take in part of that weight.", "The remaining notes are on the crystal's structure and ground state.", "In our tests on oxides, the gap in r²SCAN with a U missed measured ones by 0.5 eV on average, and was about as often too wide as too narrow.", "r²SCAN+U can choose the wrong magnetic order, or give one to a crystal that really has none."], "values": {"filled_shells": {"Mn 3d": {"electrons_per_atom": 5.1, "centre_eV": -3.62, "lower_mark_eV": -5.7, "upper_mark_eV": -1.7}, "Ti 3d": {"electrons_per_atom": 1.9, "centre_eV": -4.85, "lower_mark_eV": -6.4, "upper_mark_eV": -1.9}, "Ge 4s": {"electrons_per_atom": 1.6, "centre_eV": -5.27, "lower_mark_eV": -8.8, "upper_mark_eV": -0.4}, "Ge 4p": {"electrons_per_atom": 1.1, "centre_eV": -4.94, "lower_mark_eV": -6.6, "upper_mark_eV": -0.8}, "O 2p": {"electrons_per_atom": 5.0, "centre_eV": -4.39, "lower_mark_eV": -6.4, "upper_mark_eV": -2.5}}, "shares_within_0.3_eV_of_the_valence_band_top_percent": {"O 2p": 45, "Ge 4s": 31, "Ti 3d": 10, "Ge 4p": 9, "Mn 3d": 1, "the rest": 5}, "shares_within_0.3_eV_of_the_conduction_band_bottom_percent": {"Ti 3d": 81, "O 2p": 10, "Ge 4p": 4, "Mn 3d": 2, "the rest": 3}, "shares_of_the_highest_filled_state_percent": {"O 2p": 45, "Ge 4s": 32, "Ti 3d": 10, "Ge 4p": 9, "the rest": 5}, "shares_of_the_lowest_empty_state_percent": {"Ti 3d": 79, "O 2p": 11, "Ge 4p": 5, "Mn 3d": 1, "the rest": 4}}, "structure": {"cell": {"a": 5.102, "c": 15.577}, "sites": [["Mn", "3a", 0, 0, 0], ["Ti", "3a", 0, 0, 0.2087], ["Ti", "3a", 0, 0, 0.5208], ["Ge", "3a", 0, 0, 0.7392], ["O", "9b", 0.0104, 0.3666, 0.7883], ["O", "9b", 0.0209, 0.6817, 0.2606]], "relaxed_in": "r²SCAN+U (U = 1.7 eV on Mn and 1.4 eV on Ti)", "starting_structure": "a calculated one, made by putting other elements into a structure from the Materials Project or the Crystallography Open Database and relaxing it with the learned potential PET-OMat"}, "ground_state": {"method": "r²SCAN+U", "program": "our DFT code", "energy_above_hull_meV_per_atom": 142, "magnetic_order": "antiferromagnetic"}, "run_times": {"this_property": ["Our DFT code, r²SCAN+U single point with density of states (20 atoms, 90 k-points, 924-point k-mesh for the density of states, spin-polarised): 3.3 min on 16 vCPUs (AMD EPYC)."]}}